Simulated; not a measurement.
{"formula": "C14Cl10", "space_group": "P-1", "property": "orbital make-up of the electronic states", "method": {"name": "r²SCAN+rVV10, with Löwdin's projections of the states", "program": "our DFT code", "known_error": "In our tests on 61 crystals, our DFT code and VASP agreed within 0.05 eV on a centre and 1 point on a share nine times in ten, but another choice of orbitals often changes a share by 10 to 60% of itself, and typically moves a centre by 0.1 eV, or by 0.3 for an early metal's d and 0.7 for a metal's p."}, "notes": ["Our DFT code projects the states on free atoms' orbitals, made orthogonal by Löwdin's method, and our own script averages over energy, so counts and shares are approximate.", "A shell's centre is the mean energy of the middle 80% of its filled states, over all its element's atoms, and its marks are the means around their 10% and 90% points. Its count includes its share of the bonds, so a formally empty shell has one too.", "Energies are from the valence-band top, and states are counted down to −17 eV. A shell may have gaps between its marks, so its centre is a mean and needn't be a level. Weight in a distant band can pull a mark far out, and the centre too.", "The shares of the highest filled and the lowest empty state are means over any states that are degenerate with them. Those within 0.3 eV can differ, since a flatter band nearby can outweigh that state.", "The rest of the states lies in shells that aren't named, such as most elements' outer s, or in no orbital, as between the atoms."], "caution": "The crystal's structure or ground state is in some doubt; see the notes after the results.", "structure": {"cell": {"a": 7.087, "b": 9.465, "c": 12.391, "alpha": 103.79, "beta": 97.51, "gamma": 87.88}, "sites": [["C", "2i", 0.1739, 0.3961, 0.2616], ["C", "2i", 0.1864, 0.1447, 0.3373], ["C", "2i", 0.2116, 0.2643, 0.1857], ["C", "2i", 0.2088, 0.1311, 0.2241], ["C", "2i", 0.2121, 0.4101, 0.3786], ["C", "2i", 0.224, 0.9954, 0.1448], ["C", "2i", 0.2357, 0.9907, 0.0337], ["C", "2i", 0.2388, 0.2541, 0.0718], ["C", "2i", 0.2441, 0.1207, -0.0032], ["C", "2i", 0.2302, 0.2766, 0.4173], ["C", "2i", 0.2301, 0.5445, 0.4617], ["C", "2i", 0.2766, 0.5465, 0.574], ["C", "2i", 0.2874, 0.2837, 0.5331], ["C", "2i", 0.3149, 0.4157, 0.6096], ["Cl", "2i", 0.0449, 0.5262, 0.2079], ["Cl", "2i", 0.0648, 0.0158, 0.3768], ["Cl", "2i", 0.2553, 0.8273, 0.9399], ["Cl", "2i", 0.2738, 0.1096, 0.8604], ["Cl", "2i", 0.2155, 0.7105, 0.428], ["Cl", "2i", 0.2517, 0.8341, 0.1852], ["Cl", "2i", 0.2902, 0.4043, 0.0258], ["Cl", "2i", 0.2997, 0.7083, 0.6725], ["Cl", "2i", 0.3517, 0.1296, 0.5797], ["Cl", "2i", 0.4093, 0.4243, 0.745]], "relaxed_in": "r²SCAN+rVV10", "starting_structure": "a calculated one from the Materials Cloud three-dimensional crystals database, as copied in the data set Massive Atomic Diversity"}, "values": {"filled_shells": {"C 2p": {"electrons_per_atom": 2.8, "centre_eV": null, "lower_mark_eV": null, "upper_mark_eV": -1.7}, "Cl 3p": {"electrons_per_atom": 5.0, "centre_eV": -3.99, "lower_mark_eV": -7.4, "upper_mark_eV": -1.8}}, "shares_within_0.3_eV_of_the_valence_band_top_percent": {"C 2p": 68, "Cl 3p": 29, "the rest": 2}, "shares_within_0.3_eV_of_the_conduction_band_bottom_percent": {"C 2p": 80, "Cl 3p": 15, "the rest": 5}, "shares_of_the_highest_filled_state_percent": {"C 2p": 67, "Cl 3p": 31, "the rest": 2}, "shares_of_the_lowest_empty_state_percent": {"C 2p": 81, "Cl 3p": 14, "the rest": 5}}, "ground_state": {"method": "r²SCAN+rVV10", "program": "our DFT code", "energy_above_hull_meV_per_atom": 159, "magnetic_order": "none"}, "notes_on_the_results": {"notes": ["Part of C 2p lies far down, among the s bands, which pull its lower mark down to −13.2 eV, and can pull its centre too, which comes out at −6.80 eV, so neither is given as a value.", "The remaining notes are on the crystal's structure and ground state.", "In our tests on crystals of molecules, so narrow a gap in r²SCAN+rVV10 was typically 25 to 40% narrower than HSE06's, which may itself be too narrow."]}, "run_times": {"this_property": ["Our DFT code, r²SCAN+rVV10 single point with density of states (48 atoms, 36 k-points, 240-point k-mesh for the density of states): 4.3 min on 16 vCPUs (Intel Xeon)."]}}